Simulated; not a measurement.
{"series": "Monolayers with Zn on the site of an anion", "what_changes": "the host", "about": "These values are gathered from the members' own records, and the series may have further members that aren't given here. A pair of members is compared in the methods that have both. The methods disagree on it if two put it in opposite orders, each by more than any stated margin, and it's otherwise too close to tell if one is within that margin. Signs are counted likewise. A percentage is null where the mean size is within the margin. Agreement between methods doesn't show that they're right.", "quantities": [{"quantity": "the neutral defect's formation energy, with every element from its own phase, in eV", "methods_and_checks": ["Plane-wave DFT, of single defects or pairs in free-standing monolayers, in cells of 72 to 252 sites at Γ, with no spin–orbit coupling. Each charge's lowest shape and spin was searched for, and charged cells are corrected to a lone defect. HSE06, r²SCAN+rVV10 and rev-vdW-DF2 are relaxed on their own lattices. The screened hybrid, whose exact exchange follows the sheet's screening, is a single point on HSE06's structure. X_Y is X on a site of Y, v a vacancy, ad an adatom and i an interstitial. The levels missed their lab check, by about 15% of the gap against 12 that were measured on substrates, and ordered those no better than chance. HSE06's type of doping was right in 24 of 26 cases. No formation energy was checked against a measurement."], "members": [{"member": "Zn_S in MoS₂", "HSE06": 3.3, "r²SCAN+rVV10": 3.57, "rev-vdW-DF2": 3.43}, {"member": "Zn_S in WS₂", "HSE06": 4.0, "r²SCAN+rVV10": 4.18, "rev-vdW-DF2": 3.98}, {"member": "Zn_Se in WSe₂", "HSE06": 3.59, "r²SCAN+rVV10": 3.7, "rev-vdW-DF2": 3.46}, {"member": "Zn_Se in MoSe₂", "HSE06": 3.0, "r²SCAN+rVV10": 3.22, "rev-vdW-DF2": 3.03}, {"member": "Zn_Te in MoTe₂", "HSE06": 2.25, "r²SCAN+rVV10": 2.43, "rev-vdW-DF2": 2.28}, {"member": "Zn_N in h-BN", "HSE06": 8.88, "r²SCAN+rVV10": 9.1, "rev-vdW-DF2": 8.43}, {"member": "Zn_Se in InSe", "HSE06": 3.49, "r²SCAN+rVV10": 3.6, "rev-vdW-DF2": 2.96}, {"member": "Zn_Se in PtSe₂", "note": "The defect overlaps its images, so this value depends on the cell's size. In r²SCAN+rVV10 it moves by +0.17 eV from Γ to the zone's boundary.", "HSE06": 1.65, "r²SCAN+rVV10": 1.74, "rev-vdW-DF2": 1.5}], "agreement": {"margin": 0.1, "all methods": {"on_each_member's_sign": {"agree": 8, "disagree": 0}, "on_each_pair's_order": {"agree": 24, "disagree": 1, "too_close_to_tell": 3}}, "r²SCAN+rVV10 against HSE06": {"on_each_member's_sign": {"agree": 8, "disagree": 0}, "on_each_pair's_order": {"agree": 26, "disagree": 0, "too_close_to_tell": 2}, "mean_difference": 0.172, "mean_absolute_difference_as_percent_of_the_mean_size": 4.6, "mean_absolute_difference_in_changes_between_members_as_percent_of_their_mean_size": 3.5}, "rev-vdW-DF2 against HSE06": {"on_each_member's_sign": {"agree": 8, "disagree": 0}, "on_each_pair's_order": {"agree": 24, "disagree": 1, "too_close_to_tell": 3}, "mean_difference": -0.136, "mean_absolute_difference_as_percent_of_the_mean_size": 4.9, "mean_absolute_difference_in_changes_between_members_as_percent_of_their_mean_size": 12.5}}}, {"quantity": "the (+1/0) level, in eV above the middle of each method's own gap", "methods_and_checks": ["Plane-wave DFT, of single defects or pairs in free-standing monolayers, in cells of 72 to 252 sites at Γ, with no spin–orbit coupling. Each charge's lowest shape and spin was searched for, and charged cells are corrected to a lone defect. HSE06, r²SCAN+rVV10 and rev-vdW-DF2 are relaxed on their own lattices. The screened hybrid, whose exact exchange follows the sheet's screening, is a single point on HSE06's structure. X_Y is X on a site of Y, v a vacancy, ad an adatom and i an interstitial. The levels missed their lab check, by about 15% of the gap against 12 that were measured on substrates, and ordered those no better than chance. HSE06's type of doping was right in 24 of 26 cases. No formation energy was checked against a measurement."], "members": [{"member": "Zn_S in MoS₂", "note": "HSE06's gap is 2.22 eV.", "HSE06": -0.71, "screened hybrid": -0.66, "r²SCAN+rVV10": -0.67, "rev-vdW-DF2": -0.59}, {"member": "Zn_S in WS₂", "note": "HSE06's gap is 2.36 eV.", "HSE06": -0.74, "screened hybrid": -0.74, "r²SCAN+rVV10": -0.72, "rev-vdW-DF2": -0.66}, {"member": "Zn_Se in WSe₂", "note": "HSE06's gap is 2.08 eV.", "HSE06": -0.8, "screened hybrid": -0.79, "r²SCAN+rVV10": -0.77, "rev-vdW-DF2": -0.67}, {"member": "Zn_Se in MoSe₂", "note": "HSE06's gap is 1.98 eV.", "HSE06": -0.79, "screened hybrid": -0.74, "r²SCAN+rVV10": -0.72, "rev-vdW-DF2": -0.62}, {"member": "Zn_Te in MoTe₂", "note": "HSE06's gap is 1.57 eV.", "HSE06": -0.74, "screened hybrid": -0.68, "r²SCAN+rVV10": -0.67, "rev-vdW-DF2": -0.52}, {"member": "Zn_N in h-BN", "note": "Its atoms didn't stay as named."}, {"member": "Zn_Se in InSe", "note": "HSE06's gap is 2.27 eV. At the charge +1 the same atoms were 0.2 eV lower as another defect, in HSE06, which isn't counted.", "HSE06": -0.31, "screened hybrid": -0.33}, {"member": "Zn_Se in PtSe₂", "note": "HSE06's gap is 1.98 eV.", "HSE06": -0.68, "screened hybrid": -0.63, "r²SCAN+rVV10": -0.59, "rev-vdW-DF2": -0.46}], "agreement": {"margin": 0.1, "all methods": {"on_each_member's_sign": {"agree": 7, "disagree": 0}, "on_each_pair's_order": {"agree": 8, "disagree": 0, "too_close_to_tell": 13}}, "screened hybrid against HSE06": {"on_each_member's_sign": {"agree": 7, "disagree": 0}, "on_each_pair's_order": {"agree": 8, "disagree": 0, "too_close_to_tell": 13}, "mean_difference": 0.0286, "mean_absolute_difference_as_percent_of_the_mean_size": 5.0, "mean_absolute_difference_in_changes_between_members_as_percent_of_their_mean_size": 22.1}, "r²SCAN+rVV10 against HSE06": {"on_each_member's_sign": {"agree": 6, "disagree": 0}, "on_each_pair's_order": {"agree": 2, "disagree": 0, "too_close_to_tell": 13}, "mean_difference": 0.0533, "mean_absolute_difference_as_percent_of_the_mean_size": 7.2, "mean_absolute_difference_in_changes_between_members_as_percent_of_their_mean_size": null}, "rev-vdW-DF2 against HSE06": {"on_each_member's_sign": {"agree": 6, "disagree": 0}, "on_each_pair's_order": {"agree": 2, "disagree": 0, "too_close_to_tell": 13}, "mean_difference": 0.157, "mean_absolute_difference_as_percent_of_the_mean_size": 21.1, "mean_absolute_difference_in_changes_between_members_as_percent_of_their_mean_size": null}}}, {"quantity": "the (0/-1) level, in eV above the middle of each method's own gap", "methods_and_checks": ["Plane-wave DFT, of single defects or pairs in free-standing monolayers, in cells of 72 to 252 sites at Γ, with no spin–orbit coupling. Each charge's lowest shape and spin was searched for, and charged cells are corrected to a lone defect. HSE06, r²SCAN+rVV10 and rev-vdW-DF2 are relaxed on their own lattices. The screened hybrid, whose exact exchange follows the sheet's screening, is a single point on HSE06's structure. X_Y is X on a site of Y, v a vacancy, ad an adatom and i an interstitial. The levels missed their lab check, by about 15% of the gap against 12 that were measured on substrates, and ordered those no better than chance. HSE06's type of doping was right in 24 of 26 cases. No formation energy was checked against a measurement."], "members": [{"member": "Zn_S in MoS₂", "note": "HSE06's gap is 2.22 eV.", "HSE06": 0.69, "screened hybrid": 0.68, "r²SCAN+rVV10": 0.61, "rev-vdW-DF2": 0.54}, {"member": "Zn_S in WS₂", "note": "HSE06's gap is 2.36 eV.", "HSE06": 0.63, "screened hybrid": 0.62, "r²SCAN+rVV10": 0.59, "rev-vdW-DF2": 0.51}, {"member": "Zn_Se in WSe₂", "note": "HSE06's gap is 2.08 eV.", "HSE06": 0.46, "screened hybrid": 0.45, "r²SCAN+rVV10": 0.43, "rev-vdW-DF2": 0.36}, {"member": "Zn_Se in MoSe₂", "note": "HSE06's gap is 1.98 eV.", "HSE06": 0.51, "screened hybrid": 0.51, "r²SCAN+rVV10": 0.47, "rev-vdW-DF2": 0.39}, {"member": "Zn_Te in MoTe₂", "note": "HSE06's gap is 1.57 eV.", "HSE06": 0.33, "screened hybrid": 0.33, "r²SCAN+rVV10": 0.29, "rev-vdW-DF2": 0.25}, {"member": "Zn_N in h-BN", "note": "HSE06's gap is 5.67 eV.", "HSE06": 1.89, "screened hybrid": 2.28, "r²SCAN+rVV10": 1.6, "rev-vdW-DF2": 1.54}, {"member": "Zn_Se in InSe", "note": "HSE06's gap is 2.27 eV.", "HSE06": 0.79, "screened hybrid": 0.69, "r²SCAN+rVV10": 0.7, "rev-vdW-DF2": 0.85}, {"member": "Zn_Se in PtSe₂", "note": "HSE06's gap is 1.98 eV.", "HSE06": 0.42, "screened hybrid": 0.47, "r²SCAN+rVV10": 0.46, "rev-vdW-DF2": 0.46}], "agreement": {"margin": 0.1, "all methods": {"on_each_member's_sign": {"agree": 8, "disagree": 0}, "on_each_pair's_order": {"agree": 19, "disagree": 0, "too_close_to_tell": 9}}, "screened hybrid against HSE06": {"on_each_member's_sign": {"agree": 8, "disagree": 0}, "on_each_pair's_order": {"agree": 21, "disagree": 0, "too_close_to_tell": 7}, "mean_difference": 0.0387, "mean_absolute_difference_as_percent_of_the_mean_size": 10.0, "mean_absolute_difference_in_changes_between_members_as_percent_of_their_mean_size": 27.8}, "r²SCAN+rVV10 against HSE06": {"on_each_member's_sign": {"agree": 8, "disagree": 0}, "on_each_pair's_order": {"agree": 22, "disagree": 0, "too_close_to_tell": 6}, "mean_difference": -0.0712, "mean_absolute_difference_as_percent_of_the_mean_size": 11.4, "mean_absolute_difference_in_changes_between_members_as_percent_of_their_mean_size": 20.1}, "rev-vdW-DF2 against HSE06": {"on_each_member's_sign": {"agree": 8, "disagree": 0}, "on_each_pair's_order": {"agree": 20, "disagree": 0, "too_close_to_tell": 8}, "mean_difference": -0.102, "mean_absolute_difference_as_percent_of_the_mean_size": 17.8, "mean_absolute_difference_in_changes_between_members_as_percent_of_their_mean_size": 29.2}}}]}